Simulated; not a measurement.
{"formula": "TiW", "space_group": "P4/nmm", "property": "plasma frequency and Fermi velocity", "method": {"name": "r²SCAN", "program": "The DFT code and BoltzTraP2 26.3.1", "known_error": "In our tests on 28 metals, its plasma frequencies missed the measured ones by 13% in the median and were mostly too high, most of all in the magnets Fe and FeSn, at 1.7 and 2.6 times the measured."}, "notes": ["BoltzTraP2 interpolated the bands from 288 irreducible k-points. The sums over the Fermi surface are at 300 K, without spin–orbit coupling. The plasma frequency is Drude's, unscreened. All electrons are taken to have one mean free path λ, which isn't calculated. Correlations that make electrons heavier are left out.", "These are the figures of the magnetic order that is given, and can change much with that order.", "The remaining notes are on the crystal's structure and ground state.", "r²SCAN can give a metal moments that are too large, or that the real one lacks, and can choose the wrong order."], "structure": {"origin_choice": 2, "cell": {"a": 3.165, "c": 6.556}, "sites": [["Ti", "2c", 0.25, 0.25, 0.1406], ["W", "2c", 0.25, 0.25, 0.6156]], "relaxed_in": "r²SCAN", "starting_structure": "a calculated one from the Open Quantum Materials Database"}, "values": {"plasma_frequency_eV": 5.17, "rms_fermi_velocity_1e5_m_per_s": 4.42, "resistivity_times_mean_free_path_1e-16_ohm_m2": 8.79, "lowest_plasma_frequency_eV": 4.27, "highest_plasma_frequency_eV": 5.56, "resistivity_times_mean_free_path_along_best_axis_1e-16_ohm_m2": 7.72, "resistivity_times_mean_free_path_along_worst_axis_1e-16_ohm_m2": 12.2, "spin_polarisation_of_current_percent": 18}, "ground_state": {"method": "r²SCAN", "program": "dft", "energy_above_hull_meV_per_atom": 60, "magnetic_order": "ferromagnetic"}, "notes_on_the_results": {"notes": ["The plasma frequency is 5.56 eV in the ab plane and 4.27 along c, with a root mean square of 5.17.", "The resistivity times λ is 7.72 × 10⁻¹⁶ Ω m² in the ab plane and 12.2 along c, with a harmonic mean of 8.79.", "The mean plasma frequency is 3.97 eV for the majority spin and 3.31 eV for the minority spin, which add in squares. In these sums the two spins have 0.58 and 0.28 states per eV and atom, with root-mean-square velocities of 4.14 and 4.95 × 10⁵ m/s. With one relaxation time, the current's spin polarisation is 18%, in favour of the majority spin.", "The remaining notes are on the crystal's structure and ground state.", "Another structure of this formula, one from OQMD in space group Cmmm, lies 15 meV per atom below the crystal."]}, "run_times": {"this_property": ["r²SCAN single point with band energies, 3 runs (4 atoms, 3,468 k-points, spin-polarised): from 11 s (bands at 126 k-points) to 14 s (bands at 320 k-points) on 16 vCPUs (AMD EPYC), summing to 38 s.", "BoltzTraP2, band interpolation and Boltzmann transport, 2 runs (4 atoms, 12 bands): 13 s (126 irreducible k-points) and 13 s (288 irreducible k-points) on 4 vCPUs (AMD EPYC).", "Together these used 12 vCPU-minutes."]}}